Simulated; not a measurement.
{"formula": "Hg2As3Br", "space_group": "C2/c", "property": "phonon spectrum", "method": {"name": "harmonic phonons by finite displacements in r²SCAN+rVV10", "program": "The DFT code for the forces and phonopy 4.13 for the interpolation, with our own scripts for the force constants and sums", "known_error": "In our tests of r²SCAN on insulators without moments, the highest optical frequency at Γ, without any longitudinal shift, was typically 1.3% from the measured one (91 crystals) and the entropy at 298 K 1.2% (62), with nine in ten within about 6 and 4%, but one soft polar mode was 30% too low."}, "notes": ["The force constants are from frozen waves at 6 distinct wavevectors, on a superlattice that is at least 12 Å across.", "The LO–TO splitting is from Born charges and ε∞ found by perturbation theory with r²SCAN.", "The sums over the modes are given whether or not the crystal survives to each temperature, and leave out anharmonicity and thermal expansion.", "An instability between the calculated wavevectors could be missed, as could a weak one to a uniform strain.", "The Debye temperature is that of a Debye spectrum with the same mean frequency, and can lie far from the usual one, which rests on the sound waves.", "The dispersion's lines are in the reciprocal axes of the conventional cell, and run from Γ up to the wave that doubles the primitive cell. A point with * is interpolated, which is least sure for the lowest branches, and can make a real mode imaginary. At ζ = 0 the longitudinal modes have their shift for that direction.", "Wavevectors q are in the reciprocal axes of the conventional cell.", "The values leave out spin–orbit coupling.", "The remaining notes are on the crystal's structure and ground state.", "Without spin–orbit coupling, a narrow gap in r²SCAN+rVV10 of a compound of Sb, Te, Hg or Tl can be too wide as well as too narrow."], "caution": "The crystal's structure or ground state is in some doubt; see the notes after the results.", "values": {"has_imaginary_modes": false, "highest_frequency_cm-1": 274, "optical_frequencies_at_gamma_cm-1": [31, 35, 39, 40, 46, 46, 51, 57, 58, 62, 71, 72, 75, 76, 79, 84, 88, 94, 111, 158, 181, 193, 205, 209, 217, 219, 224, 240, 245, 254, 255, 261, 263], "frequencies_at_zone_boundary_cm-1": {"q = (1, 0, 0)": [20, 34, 36, 37, 41, 43, 49, 57, 58, 62, 63, 70, 70, 73, 82, 86, 88, 92, 92, 96, 101, 101, 138, 167, 174, 193, 204, 206, 232, 232, 251, 252, 257, 257, 259, 274], "q = (1/2, 1/2, 0)": [26, 28, 33, 34, 35, 38, 41, 46, 53, 57, 60, 63, 66, 75, 76, 82, 88, 90, 92, 94, 98, 105, 146, 175, 188, 198, 202, 215, 226, 228, 247, 248, 256, 257, 261, 268], "q = (1/2, 1/2, 1/2)": [26, 31, 34, 36, 37, 39, 42, 46, 54, 57, 59, 64, 71, 75, 75, 80, 81, 92, 92, 94, 96, 99, 155, 164, 186, 196, 206, 213, 225, 230, 246, 249, 256, 256, 263, 265], "q = (0, 0, 1/2)": [28, 28, 29, 29, 35, 35, 44, 44, 46, 46, 63, 63, 66, 66, 73, 73, 81, 81, 91, 91, 93, 93, 170, 170, 198, 198, 215, 215, 223, 223, 243, 243, 255, 255, 260, 260], "q = (1, 0, 1/2)": [30, 30, 37, 37, 41, 41, 54, 54, 59, 59, 69, 69, 72, 72, 83, 83, 89, 89, 93, 93, 101, 101, 153, 153, 181, 181, 207, 207, 232, 232, 252, 252, 256, 256, 267, 267]}, "dispersion_cm-1": {"(ζ, 0, 0)": {"ζ = 0": [0, 0, 0, 31, 35, 39, 40, 45, 46, 51, 57, 58, 62, 72, 75, 75, 79, 82, 84, 94, 100, 111, 158, 181, 193, 205, 209, 217, 220, 224, 240, 245, 255, 255, 261, 263], "ζ = 1/2*": [26, 29, 30, 35, 40, 45, 45, 52, 56, 58, 59, 61, 65, 68, 74, 85, 85, 87, 91, 92, 95, 106, 151, 173, 191, 194, 203, 211, 228, 229, 246, 249, 256, 256, 261, 268], "ζ = 1": [20, 34, 36, 37, 41, 43, 49, 57, 58, 62, 63, 70, 70, 73, 82, 86, 88, 92, 92, 96, 101, 101, 138, 167, 174, 193, 204, 206, 232, 232, 251, 252, 257, 257, 259, 274]}, "(0, ζ, 0)": {"ζ = 0": [0, 0, 0, 31, 35, 39, 40, 46, 46, 52, 57, 58, 62, 71, 72, 76, 79, 84, 87, 88, 100, 111, 158, 181, 193, 207, 209, 217, 219, 224, 240, 245, 254, 255, 261, 263], "ζ = 1/2*": [23, 29, 33, 36, 44, 44, 47, 48, 51, 54, 57, 60, 66, 73, 74, 79, 84, 86, 91, 94, 100, 101, 152, 175, 185, 198, 205, 210, 226, 229, 246, 250, 255, 256, 261, 268], "ζ = 1": [20, 34, 36, 37, 41, 43, 49, 57, 58, 62, 63, 70, 70, 73, 82, 86, 88, 92, 92, 96, 101, 101, 138, 167, 174, 193, 204, 206, 232, 232, 251, 252, 257, 257, 259, 274]}, "(0, 0, ζ)": {"ζ = 0": [0, 0, 0, 31, 35, 39, 40, 45, 46, 51, 58, 62, 67, 72, 75, 75, 78, 79, 84, 89, 94, 111, 158, 181, 193, 205, 209, 217, 220, 224, 240, 245, 254, 255, 261, 263], "ζ = 1/4*": [16, 17, 27, 31, 33, 38, 39, 45, 45, 51, 59, 62, 67, 68, 74, 75, 78, 80, 85, 90, 93, 105, 162, 178, 194, 202, 212, 217, 221, 224, 241, 244, 255, 255, 260, 262], "ζ = 1/2": [28, 28, 29, 29, 35, 35, 44, 44, 46, 46, 63, 63, 66, 66, 73, 73, 81, 81, 91, 91, 93, 93, 170, 170, 198, 198, 215, 215, 223, 223, 243, 243, 255, 255, 260, 260]}}, "density_of_states": {"bin_width_cm-1": 20, "percent_of_modes": [1, 13, 16, 13, 17, 2, 0, 3, 3, 5, 6, 6, 11, 5]}, "mean_frequency_cm-1": 125, "mean_frequency_by_element_cm-1": {"Hg": 67, "As": 179, "Br": 76}, "debye_temperature_of_the_mean_frequency_K": 239, "widest_gap_cm-1": 27, "branch_groups": [{"branches": 22, "range_cm-1": [0, 111], "kinetic_energy_percent": {"Hg": 49, "Br": 27, "As": 24}}, {"branches": 8, "range_cm-1": [138, 232], "kinetic_energy_percent": {"As": 86, "Hg": 14}}, {"branches": 6, "range_cm-1": [240, 274], "kinetic_energy_percent": {"As": 97}}], "zero_point_energy_meV_per_atom": 23.2, "vibrational_free_energy_meV_per_atom": {"50 K": 21, "100 K": 13, "200 K": -16, "298 K": -57, "600 K": -226, "1000 K": -509}, "vibrational_entropy_J_per_K_mol_atoms": {"50 K": 9.8, "100 K": 20.5, "200 K": 35.1, "298 K": 44.4, "600 K": 61.5, "1000 K": 74.1}, "isochoric_heat_capacity_J_per_K_mol_atoms": {"50 K": 12.4, "100 K": 18.6, "200 K": 22.8, "298 K": 23.9, "600 K": 24.7, "1000 K": 24.8}, "isochoric_specific_heat_at_298_K_J_per_g_K": 0.203, "mean_on_site_force_constant_N_per_m": {"Hg": 87, "As": 167, "Br": 29}, "rms_displacement_along_one_axis_at_298_K_Å": {"Hg": 0.142, "As": 0.107, "Br": 0.146}, "rms_displacement_along_one_axis_at_0_K_Å": {"Hg": 0.042, "As": 0.042, "Br": 0.055}, "rms_displacement_by_axis_at_298_K_Å": {"Hg": {"a": 0.137, "b": 0.134, "c": 0.148}, "As": {"a": 0.109, "b": 0.109, "c": 0.103}, "Br": {"a": 0.127, "b": 0.123, "c": 0.182}}}, "structure": {"cell": {"a": 8.121, "b": 9.32, "c": 8.171, "beta": 99.25}, "sites": [["Hg", "8f", 0.2213, 0.1321, 0.1538], ["As", "4e", 0, 0.295, 0.25], ["As", "8f", 0.1292, 0.4387, 0.4855], ["Br", "4e", 0, 0.8653, 0.25]], "relaxed_in": "r²SCAN+rVV10", "starting_structure": "a calculated one from the Materials Project"}, "ground_state": {"method": "r²SCAN+rVV10", "program": "dft", "energy_above_hull_meV_per_atom": 0, "magnetic_order": "none"}, "notes_on_the_results": {"notes": ["The optical frequencies at Γ are without the shift of the longitudinal modes, which takes none above the highest.", "The zone's boundary is listed only where a wave doubles the cell. The softest mode there has 72% of its kinetic energy on Hg and 21% on As. Hg moves furthest.", "The remaining notes are on the crystal's structure and ground state.", "Learned potentials relaxed some other structures of this formula and put them higher, and DFT didn't calculate them, so one may still be lower."]}, "run_times": {"this_property": ["r²SCAN+rVV10 single point (12 atoms, 96 k-points): 23 s on 4 vCPUs (AMD EPYC).", "r²SCAN+rVV10 single point, 84 runs: from 11 s (12 atoms, 96 k-points) to 43 s (24 atoms, 48 k-points) on 16 vCPUs, summing to 37 min.", "r²SCAN DFPT permittivity and Born charges with their ground state (12 atoms, 75 k-points, further k-points of its own for the field's response): 1.8 min on 16 vCPUs (AMD EPYC).", "phonopy, phonon spectrum and thermal properties from given force constants (12 atoms): 3 s on 4 vCPUs (AMD EPYC).", "phonopy, phonon density of states from given force constants (12 atoms): 3 s on 4 vCPUs (AMD EPYC).", "phonopy, phonon dispersion from given force constants (12 atoms): 2 s on 4 vCPUs (AMD EPYC).", "Together these used 10 vCPU-hours."]}}